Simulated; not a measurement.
{"formula": "Cs2ZnNp2S6", "space_group": "C2/m", "property": "magnetic ground state among collinear orders", "method": {"name": "r²SCAN+rVV10", "program": "dft", "known_error": "On compounds of Ce, Yb and the actinides in our tests, it told rightly whether a magnet has a net moment or is an antiferromagnet in 29 of 41, and gave moments to 30 of 43 that have no magnetic order."}, "notes": ["The moments are spins alone, and a site's is that within a sphere whose radius is about 0.4 of its atom's shortest bond.", "A label such as S1 counts that element's sites, in the structure's order.", "The values with spin–orbit coupling rest on a further run, with no atom moved and the spins started along c. All the others leave it out. A small change in an actinide's spin doesn't show that the coupling matters little.", "A partly filled 5f shell has several states in r²SCAN, and a calculation can end in one that is up to 0.1 eV per atom above the lowest, with another gap and another ranking of the magnetic orders.", "The moments on neptunium are the spins alone, without the orbital moment, which opposes the spin and is usually as large or larger. The real moments on neptunium, and their order, may be quite different, or they may vanish.", "The fillings of the 5f orbitals in these states weren't compared, so some of the difference between them may not be a coupling of the spins.", "r²SCAN puts the filled 5f levels of neptunium too high and the empty ones too low, so the real gap may be much wider than r²SCAN's.", "With spin–orbit coupling a gap in r²SCAN+rVV10 is usually too narrow, so it needn't be nearer the real one than the gap without."], "caution": "Some of these results are doubtful; see the notes after them.", "values": {"magnetic_order": "antiferromagnetic", "kind_of_order_is_decided_in_this_method": true, "net_moment_μB_per_formula_unit": 0.0, "site_moments_μB": {"Np": [2.92, -2.92], "S1": [0.04, -0.04], "S2": [0.06, -0.06, 0.0]}, "with_spin_orbit": {"sizes_of_spin_moments_μB": {"Np": 2.76}}, "without_it_on_the_same_k_points": {"sizes_of_spin_moments_μB": {"Np": 2.92}}, "list_of_orders": [{"order": "the ground state's order (spins opposed in half of the Np–Np pairs at 3.90 Å, none at 4.06 Å and none at 8.51 Å)", "energy_meV_per_magnetic_atom": -180}, {"order": "spins opposed in half of the Np–Np pairs at 3.90 Å, none at 4.06 Å and all at 8.51 Å", "energy_meV_per_magnetic_atom": -180}, {"order": "spins opposed in none of the Np–Np pairs at 3.90 Å, all at 4.06 Å and all at 8.51 Å", "energy_meV_per_magnetic_atom": -180}, {"order": "spins opposed in none of the Np–Np pairs at 3.90 Å, all at 4.06 Å and none at 8.51 Å", "energy_meV_per_magnetic_atom": -180}, {"order": "spins opposed in all of the Np–Np pairs at 3.90 Å, all at 4.06 Å and all at 8.51 Å", "energy_meV_per_magnetic_atom": -173}, {"order": "parallel spins", "energy_meV_per_magnetic_atom": 0}]}, "structure": {"cell": {"a": 6.662, "b": 12.155, "c": 8.503, "beta": 105.45}, "sites": [["Cs", "4g", 0, 0.1575, 0], ["Zn", "2c", 0, 0, 0.5], ["Np", "4h", 0, 0.3341, 0.5], ["S", "4i", 0.246, 0, 0.3409], ["S", "8j", 0.2313, 0.1737, 0.6823]], "relaxed_in": "r²SCAN+rVV10", "starting_structure": "a calculated one from the Alexandria database"}, "ground_state": {"method": "r²SCAN+rVV10", "program": "dft", "energy_above_hull_meV_per_atom": 71}, "notes_on_the_results": {"notes": ["By their coarse meshes of k-points, the list's energies can be several meV off.", "Spins are opposed in half of the Np–Np pairs at 3.91 Å and in none at 4.03 Å. The spins form (110) layers 1.9 to 3.8 Å apart, two up and two down.", "This is the lowest state found from 12 collinear starts. The list's distances and energies, per Np, are from rougher runs with fewer k-points, on the structure relaxed from parallel spins. With the two compared states relaxed and with the full k-points, this state lies 184 meV per Np below parallel spins. The list leaves out further states, from −176 up. In the list, the state at 0 is a metal."]}}